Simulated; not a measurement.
{"formula": "RbPb2YCl8", "space_group": "P2/m", "property": "refractive index and optical absorption", "method": {"name": "r²SCAN with spin–orbit coupling, by independent particles, with the shift that would give HSE06's gap without the coupling, and without excitons, local fields or phonons", "program": "dft", "known_error": "In our tests it missed 15 measured gaps of compounds of Tl, Pb or Bi by 0.4 eV on average, mostly too low, and eight refractive indices were 4% too high."}, "notes": ["Each transition is smeared by 0.1 eV, which limits how well an onset is placed.", "If this is a halide perovskite, its gap with the coupling is far too narrow: in our tests by 0.5 eV with germanium, and in static cubic cells by 1.1 to 2.1 with tin and 1.5 with lead.", "The remaining notes are on the crystal's structure and ground state.", "The gap of a halide in r²SCAN+rVV10 is typically 25 to 35% too narrow, by our tests.", "With spin–orbit coupling a gap in r²SCAN+rVV10 is usually too narrow, so it needn't be nearer the real one than the gap without."], "structure": {"cell": {"a": 6.482, "b": 8.889, "c": 6.628, "beta": 90.58}, "sites": [["Rb", "1a", 0, 0, 0], ["Pb", "2l", 0.5, 0.2502, 0.5], ["Y", "1b", 0, 0.5, 0], ["Cl", "2m", 0.2585, 0, 0.6047], ["Cl", "2n", 0.229, 0.5, 0.6669], ["Cl", "4o", 0.2475, 0.2892, 0.1425]], "relaxed_in": "r²SCAN+rVV10", "starting_structure": "a calculated one from the Alexandria database"}, "values": {"refractive_index_at_long_wavelengths": 1.86, "electronic_permittivity": 3.45, "refractive_index_at_589_nm": 1.91, "refractive_index_at_589_nm_by_polarisation": {"at 32° from c": 1.87, "at 33° from a": 1.93, "along b": 1.95}, "birefringence_at_long_wavelengths": 0.072, "birefringence_at_589_nm": 0.079, "abbe_number": 20, "onset_of_direct_absorption_at_1_per_μm_eV": 4.19, "onset_above_band_gap_eV": 0.38, "onset_of_direct_absorption_at_10_per_μm_eV": 4.41, "direct_absorption_at_589_nm_per_μm": 0, "efficiency_of_an_ideal_solar_cell_0.5_μm_thick_by_direct_absorption_percent": 0.0}, "ground_state": {"method": "r²SCAN+rVV10", "program": "dft", "energy_above_hull_meV_per_atom": 81, "magnetic_order": "none"}, "notes_on_the_results": {"notes": ["Every transition is moved up by 0.55 eV, which without the coupling would make the least direct gap 4.38 eV, as in HSE06. The coupling narrows r²SCAN's least direct gap by 0.57 eV, to 3.26 eV, which the shift makes 3.81 eV. It narrows r²SCAN's band gap by 0.57 eV, and the same change turns the 4.38 eV in HSE06 into 3.81 eV.", "Direct absorption that is under 1 per μm, but can still matter in a thick piece, begins at the least direct gap of 3.81 eV.", "Some polarisation reaches 1 per μm at 4.15 eV, and at 4.24 eV all of them do, a spread of 0.09 eV. The first polarisation lies at 34° from c and the last along b, 90° apart.", "Up to 11 eV, the mean ε₂, smoothed by 0.1 eV, has peaks of 3.1 at 4.7 eV, 3.6 at 5.7 eV, 4.7 at 6.8 eV and 3.0 at 10.6 eV.", "Without the coupling, by the same functional and shift, absorption would reach 1 per μm at 4.79 eV, which is 0.41 eV above its band gap of 4.38 eV; the spread between polarisations would be 0.36 eV; the index at 589 nm would be 1.88; the Abbe number would be 24.7; a film's efficiency would be 0.0%."]}, "run_times": {"this_property": ["r²SCAN single point, 2 runs (12 atoms): 15 s (24 k-points) and 24 s (96 k-points) on 4 vCPUs (Intel Xeon).", "r²SCAN single point with band energies (12 atoms, 24 k-points, bands at 88 k-points): 17 s on 16 vCPUs (Intel Xeon).", "r²SCAN single point with band energies, 2 runs (12 atoms, 24 k-points): 20 s (bands at 17 k-points) and 20 s (bands at 20 k-points) on 4 vCPUs (Intel Xeon).", "HSE06 single point with band energies (12 atoms, 16 k-points, bands at 5 k-points): 7 s on 16 vCPUs (AMD EPYC).", "r²SCAN+SOC single point with band energies (12 atoms, 24 k-points, with a search for the band edges over many further k-points): 7 s on 16 vCPUs (AMD EPYC).", "r²SCAN+SOC single point with independent-particle optics (12 atoms, 36 k-points, 972-point k-mesh for the optics, 248 bands): 4.5 min on 16 vCPUs (AMD EPYC).", "r²SCAN single point with independent-particle optics (12 atoms, 36 k-points, 972-point k-mesh for the optics, 124 bands): 30 s on 16 vCPUs (AMD EPYC).", "r²SCAN single point with independent-particle optics (12 atoms, 54 k-points, 124 bands, k·p interpolation between the k-points): 2.2 min on 4 vCPUs (Intel Xeon).", "Together these used 1.7 vCPU-hours."]}}